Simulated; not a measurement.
{"formula": "ZnSnP2", "space_group": "I-42d", "property": "the electronic and static permittivities, Born charges and optical vibrations at Γ", "method": {"name": "the dielectric response, starting from the crystal as relaxed in r²SCAN+D4", "program": "our DFT code", "run_in": "r²SCAN+D4", "as_run": ["Our DFT code calculated the response to a field by perturbation theory in r²SCAN, and the vibrations at Γ from displacements in r²SCAN+D4, for the relaxed crystal."], "by_quantity": ["birefringence: r²SCAN, of the electrons alone, at long wavelengths; in size", "electronic permittivity: r²SCAN", "refractive index: r²SCAN, of the electrons alone, at long wavelengths"], "in_general": "Perturbation theory gives the electronic permittivity and, except in most magnets, the Born charges. Where it can't take the ground state's functional, another stands in. Harmonic vibrations give the ions' part. Against measurements, r²SCAN's electronic permittivity was typically 5% off (HSE06's 2%), at worst 31% high or 66% low, and the top frequency 3%. Across 120 crystals, r²SCAN's static permittivity was typically 4% off below 20, and 21% above. Our DFT code gives the electrons' response and force constants. A repeat uses VASP. Our own scripts take slopes where runs give only forces or Berry phases, impose symmetry and sum rules, find the modes, and apply Gonze and Lee's formulas.", "caveats": ["In our tests r²SCAN's ε∞ was 7% above measurement in GaAs, but 29% in Cu₂O, whose band edge has d states."]}, "notes": ["Our DFT code calculated the response to a field by perturbation theory in r²SCAN, and the vibrations at Γ from displacements in r²SCAN+D4, for the relaxed crystal."], "caution": "Some of these results are doubtful; see the notes after them.", "structure": {"cell": {"a": 5.631, "c": 11.28}, "sites": [["Zn", "4a", 0, 0, 0], ["Sn", "4b", 0, 0, 0.5], ["P", "8d", 0.2279, 0.25, 0.125]], "relaxed_in": "r²SCAN+D4", "starting_structure": "a calculated one from the Materials Project"}, "values": {"electronic_permittivity": "10.49 (in r²SCAN)", "static_permittivity": 12.7, "refractive_index": "3.238 (in r²SCAN)", "birefringence": "0.002 (in r²SCAN)", "lowest_optical_vibration_at_Γ_in_cm⁻¹": 85, "highest_vibration_at_Γ_without_the_longitudinal_shift_in_cm⁻¹": 361, "highest_vibration_at_Γ_with_the_longitudinal_shift_in_cm⁻¹": 364}, "notes_on_the_results": {"notes": ["Electronic permittivity ε∞, with the ions held: 10.48 in the plane of a and b and 10.49 along c, with a mean of 10.49. Well below the gap and above the vibrations, the mean gives a refractive index of 3.238, and the birefringence is 0.002, with the higher index for a field along c. In r²SCAN, whose gaps are usually too narrow, the least direct gap is only 1.31 eV, so the index and the figures that follow from it may be too large. In our tests r²SCAN's ε∞ was 7% above measurement in GaAs, but 29% in Cu₂O, whose band edge has d states.", "Born charges in e, as means over directions: Zn +1.70, Sn +2.58, P −2.14.", "Static permittivity, with the ions free and the cell held: 12.6 in the plane of a and b and 12.8 along c, with a mean of 12.7. Of the 2.18 that the ions add to the mean, 0.85 comes from the vibration at 316 cm⁻¹ (kinetic energy 78% P and 19% Zn), 0.70 from that at 319 cm⁻¹ (73% P and 18% Zn) and 0.39 from that at 329 cm⁻¹ (81% P and 13% Sn). The polar vibrations' mean frequency, weighted by what each adds and taken over inverse squares, is 321 cm⁻¹. That leaves out those under 316 cm⁻¹, which together add only 0.09.", "Optical vibrations at Γ, without the longitudinal shift, in cm⁻¹: 85* (×2), 102*, 106, 118* (×2), 177* (×2), 205, 307, 310, 316* (×2), 319*, 329* (×2), 340* (×2), 342, 358, 361*. Those marked * are infrared-active. The lowest one's kinetic energy is 48% Sn, 36% Zn and 16% P, and the highest one's 89% P. With the field that a long polar wave brings, the highest frequency in any direction is 364 cm⁻¹, and that vibration's kinetic energy is 86% P and 13% Sn."], "on_the_method": {"caveats": ["In r²SCAN, whose gaps are usually too narrow, the least direct gap is only 1.31 eV, so the index and the figures that follow from it may be too large."]}}, "run_times": {"this_calculation": ["Our DFT code, r²SCAN+D4 finite-difference Γ-point phonons with their ground state (8 atoms, 147 k-points): 32 s on 16 vCPUs (AMD EPYC).", "Our DFT code, r²SCAN DFPT permittivity and Born charges with their ground state, 2 runs (8 atoms): 1.8 min (147 k-points, 256-point k-mesh for the field's response in a reduced basis) and 5.4 min (600 k-points, 1,152-point non-uniform k-mesh for the field's response in a reduced basis) on 16 vCPUs (AMD EPYC).", "Together these used 2.0 vCPU-hours."]}}